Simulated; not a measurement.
{"formula": "EuGeRuO6", "space_group": "P312", "property": "altermagnetism and spin splitting", "method": {"name": "r²SCAN", "program": "dft", "known_error": "Its classing of a given order agreed with a second analysis for all 137 antiferromagnets in our tests, so it is as sure as the calculated order and structure."}, "notes": ["These values belong to the calculated collinear order, which may well not be the real one, and another order would have others.", "The remaining notes are on the crystal's structure and ground state.", "r²SCAN puts Eu's filled 4f levels too high, which narrows the gap of a compound of divalent Eu or closes it, and its volume can be 5% too small. It also binds trivalent Eu too weakly, by about 0.6 eV for each Eu atom beyond its usual error, in our test against measurement.", "Beside the open 4f shell of trivalent Ce, Eu or Yb, the gap in r²SCAN usually opens at the 4f levels, and was 4 to 8 times too narrow in our tests on five oxides.", "r²SCAN can choose the wrong magnetic order, or give one to a crystal that really has none."], "caution": "The crystal's structure or ground state is in some doubt; see the notes after the results.", "values": {"is_altermagnet": false, "largest_spin_moment_within_a_sphere_μB": 6.05}, "structure": {"cell": {"a": 5.053, "c": 5.011}, "sites": [["Eu", "1a", 0, 0, 0], ["Ge", "1d", "1/3", "2/3", 0.5], ["Ru", "1f", "2/3", "1/3", 0.5], ["O", "6l", 0.0072, 0.3724, 0.7105]], "relaxed_in": "r²SCAN", "starting_structure": "a calculated one, made by putting other elements into a structure from the Materials Project or the Crystallography Open Database and relaxing it with the learned potential PET-OMat"}, "ground_state": {"method": "r²SCAN", "program": "dft", "energy_above_hull_meV_per_atom": 0, "magnetic_order": "antiferromagnetic"}, "notes_on_the_results": {"notes": ["In the calculated order, Ru spins are opposed in half of the Ru–Ru pairs at 5.01 Å and in 2/3 at 5.05 Å. In the calculated order, Eu spins are opposed in half of the Eu–Eu pairs at 5.01 Å and in 2/3 at 5.05 Å. The real crystal's pattern can be another.", "It isn't an altermagnet, since a translation takes one spin's atoms to the other's, which makes the two spins' bands the same at every k-point. None of the orders that were searched is one.", "The remaining notes are on the crystal's structure and ground state.", "Its Eu has a moment of about 6 μB, which marks it as trivalent, or nearly so. The real trivalent ion has no moment in its ground state, since its orbital moment, which is left out here, cancels its spin. r²SCAN also puts its one empty majority-spin 4f level at or just above the Fermi level, which closes any real gap or makes it far too narrow.", "In its magnetic order, a distortion strains the crystal by up to 0.4% and shifts atoms by up to 0.02 Å, which is averaged out in the structure that is given.", "The ground state leaves out spin–orbit coupling, which is strong on Ru, and can change or remove the moments, and with them the order and any gap."]}}